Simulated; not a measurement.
{"film": "amorphous In–Zn oxide (In:Zn = 1:2)", "defect": "one H in an oxygen vacancy", "method": "Plane-wave PAW DFT in VASP 6.6.1, with the potentials In_d, Ga_d_GW, Zn, O and H, at 450 eV, in a periodic amorphous cell of about 72 metal atoms, made self-consistent at the one k-point (¼, ¼, ¼). Each run begins with a rough one in PBEsol, which in a charged cell gives a BRMIX warning, as it starts from neutral atoms. Every run is a single point at a structure that r²SCAN relaxed in our DFT code, in a cell that a learned potential had quenched. A defect's structure is a minimum from a search about one site. It needn't be the lowest there, nor its charge the stable one. The cell has one defect for about 100 O, and a uniform background cancels any charge. Its O are matched to the perfect film's by the least movement, which also names any vacant site, and a distance from the defect is from the nearest of that site and its H. r²SCAN and LAK are meta-GGAs, and HSE06 is a screened hybrid. A quadrupole coupling, as NMR sees it, is C_Q = eQV_zz/h, where V_zz is the largest principal value in size of the electric field gradient at the nucleus, with the atoms at rest and no spin. η is that tensor's asymmetry, from 0 to 1, and near 1 the sign of C_Q means little. Q is 2.85783 for ²H, −25.58 for ¹⁷O, 772 for ¹¹⁵In, 107 for ⁷¹Ga and 122 for ⁶⁷Zn, in mb (Pyykkö, Mol. Phys. 116, 1328, 2018), the last good to 8%. The cores are frozen, so their polarisation is left out. The atoms described are any H, any hydroxyl's O, the nearest metal to any H on metal and, where electrons are trapped, the nearby metal or pair of metals whose spheres gain most s electrons in r²SCAN. Beside an H, those must also match the metals that hold the electrons in our DFT code. If that leaves no O or no metal, the most changed one is added, which is that within 4 Å whose 1s level the defect moves most, up or down. In, Ga and Zn count as bonded to O within 2.65, 2.35 and 2.5 Å, and to H within 2.45, 2.2 and 2.25, and H to O within 1.3.", "film's_making": "The film is modelled by 7 cubic, periodic and stoichiometric cells of 156 atoms, with no surface and no hydrogen of their own. A learned potential cooled each from a melt, at 10 K/ps from 1,900 to 700 K, at no pressure. 1 more of this film's cells was dropped for beginning to crystallise. r²SCAN relaxed the cells to zero pressure, though a cube keeps a shear stress of about 1 GPa, and aged them: it put a vacancy (neutral, and +2) or a proton at each O, or a hydride beside each metal atom, relaxed, undid that and relaxed again, and kept any form that was over 0.04 eV lower with no O–O or metal–metal bond. A wider search can still find lower ones. A sputtered or ALD film isn't made so, and its structure may differ.", "known_errors": "Against PySCF's r²SCAN with all electrons in 11 small molecules, the gradients at In, Ga and Zn were on average 10 to 12% too small with the usual potentials, and 2 to 4% with semicore ones, which free the next s and p shells. With either they were about 4% too small at O, and 3% too large at H. In four cells of amorphous InGaZnO₄, semicore potentials raised In's by 10%, Ga's by 9% and Zn's by 4%. No value here is corrected for that. In five defects' cells with the usual potentials, a cutoff of 600 eV or four k-points moved an element's in r²SCAN by under 1% on average. No larger cell was tried, and no second code has repeated a film.", "lab_check": "Against seven measured couplings of Zn, Ga and O in crystalline oxides and hydroxides, r²SCAN's median miss was 20%, which misses our bar of 15%, LAK's 20% and HSE06's 18%. r²SCAN's were 20 to 26% too small at three Ga, 43% at the one Zn, and up to 17% too large at three O. With semicore potentials, which we tried afterwards, its median miss was 18%. We found none at In or H, or in a film.", "series": "Quadrupole couplings: single H atoms in oxygen vacancies in amorphous In–Zn oxide (In:Zn = 1:2)", "cell": {"name": "cell 5, site 74", "atoms_with_no_defect": "In24 Zn48 O84", "side_Å": 12.48, "film's_density_g/cm³": 6.17}, "charge": "−1", "hydrogen_is": "H on metal", "metals_about_the_vacant_site_in_the_perfect_film": "InZn3", "atoms_within_4_Å_of_the_defect_or_described_below,_by_their_numbers_in_this_cell,_xyz_in_Å": "the vacant site: -0.87 -0.34 2.32; H 155: 0.00 0.00 0.00; In 5: -2.07 -0.14 1.33; Zn 45: 0.58 -0.78 1.35; Zn 70: -0.15 0.88 3.50; Zn 62: -1.19 -1.89 3.71; In 11: -0.33 2.01 -1.22; O 140: 0.84 -1.72 3.24; O 108: -0.61 0.27 -2.48; O 147: 2.30 0.21 1.28; O 148: -2.13 1.60 0.06; O 153: -2.44 -0.46 4.49; Zn 39: 2.62 -0.01 -0.59; O 77: 1.75 1.49 -1.48; Zn 53: -1.74 -1.19 -1.74; O 75: 0.49 -2.70 0.77; O 146: -2.27 -1.81 0.03; O 99: -1.35 2.36 3.51; O 104: 1.95 -1.37 -1.81; Zn 42: 0.75 -2.76 -1.11; Zn 26: 1.75 2.21 1.42; Zn 40: 1.22 0.10 -2.94; O 83: 0.25 3.14 0.51; O 137: -3.96 0.47 2.13; In 12: -3.22 1.52 3.88; O 112: 0.28 0.43 5.41; Zn 31: -1.36 -3.38 0.91; O 91: -1.88 -3.57 2.79; O 128: 1.39 2.15 3.34; In 8: 1.88 -0.67 4.72; In 1: -1.64 3.21 1.46; Zn 47: 1.52 -3.32 2.30; O 116: -0.88 -3.04 -2.14", "about_this_form": ["A wider search in r²SCAN has since found a lower form at this site and charge.", "In r²SCAN this form's highest filled level lies over the conduction edge or within 0.3 eV of it, so in a larger cell the band may take its electrons.", "Its H is bonded as at charge +1, and metals nearby trap the two further electrons. Except in Ga-rich films with no In, such forms nearly always lie over their site's form at +1 in HSE06, even with the Fermi level at the conduction edge."], "nuclei": [{"nucleus": "²H of atom 155", "is": "an H on metal", "neighbours_(and_how_many_O_each_metal_has)": "Zn at 1.66 Å (3 O), In at 2.37 Å (5 O); nearest O at 2.57 and 2.64 Å", "C_Q_MHz": {"r²SCAN": 0.048, "LAK": 0.05, "HSE06": 0.05}, "η": {"r²SCAN": 0.14, "LAK": 0.14, "HSE06": 0.13}}, {"nucleus": "¹⁷O of atom 140", "is": "the most changed O within 4 Å", "neighbours_(and_how_many_O_each_metal_has)": "Zn at 1.98 Å (4 O), Zn at 2.09 Å (4 O), In at 2.10 Å (4 O), Zn at 2.13 Å (3 O)", "from_the_defect_Å": 2.38, "in_the_perfect_film": "Zn at 1.94 Å (4 O), Zn at 2.06 Å (4 O), In at 2.08 Å (4 O), Zn at 2.35 Å (5 O)", "moved_from_there_Å": 0.39, "in_the_perfect_film_in_r²SCAN": {"C_Q_MHz": -3.18, "η": 0.41}, "C_Q_MHz": {"r²SCAN": 2.03, "LAK": 1.93, "HSE06": 2.14}, "η": {"r²SCAN": 0.5, "LAK": 0.5, "HSE06": 0.62}}, {"nucleus": "⁶⁷Zn of atom 45", "is": "the nearest metal to an H on metal", "neighbours": "O at 1.98, 2.01 and 2.13 Å; H at 1.66 Å; nearest metal In at 2.72 Å", "from_the_defect_Å": 1.66, "in_the_perfect_film": "O at 1.90, 1.92, 1.94 and 2.06 Å; nearest metal Zn at 2.66 Å", "moved_from_there_Å": 0.41, "in_the_perfect_film_in_r²SCAN": {"C_Q_MHz": 23.1, "η": 0.47}, "C_Q_MHz": {"r²SCAN": 19.4, "LAK": 19.0, "HSE06": 19.2}, "η": {"r²SCAN": 0.83, "LAK": 0.88, "HSE06": 0.88}}, {"nucleus": "¹¹⁵In of atom 5", "is": "a metal with a share of the trapped electrons", "neighbours": "O at 2.13, 2.14 and 2.16 Å; nearest metal Zn at 2.72 Å", "from_the_defect_Å": 1.57, "in_the_perfect_film": "O at 2.05, 2.05, 2.08 and 2.10 Å; nearest metal Zn at 3.16 Å", "moved_from_there_Å": 0.53, "s_electrons_gained_in_r²SCAN": 0.1, "in_the_perfect_film_in_r²SCAN": {"C_Q_MHz": -209, "η": 0.4}, "C_Q_MHz": {"r²SCAN": 156, "LAK": 166, "HSE06": 173}, "η": {"r²SCAN": 0.68, "LAK": 0.82, "HSE06": 0.73}}], "other_atoms_within_4_Å": {"columns": "the atom (and its neighbours), its distance from the defect in Å, C_Q in MHz in the perfect film in r²SCAN, the same here in r²SCAN, LAK and HSE06, and η here in r²SCAN", "rows": ["Zn 70 (3 O, was 4 O) 1.84 13.3 -13.7 -13.2 -13.6 0.47", "Zn 62 (4 O, was 5 O) 2.11 -16.2 -9.5 -9.7 -9.8 0.57", "In 11 (5 O and 1 H, was 6 O) 2.37 251 280 276 296 0.29", "O 108 (InZn3) 2.57 -1.87 2.10 2.04 2.17 0.51", "O 147 (Zn4) 2.64 1.84 -1.89 -1.80 -1.95 0.36", "O 148 (In4) 2.66 -2.27 -1.89 -1.71 -1.95 0.37", "O 153 (InZn3) 2.68 3.13 -3.30 -3.19 -3.44 0.71", "Zn 39 (4 O) 2.69 12.2 -13.5 -13.6 -14.1 0.64", "O 77 (In2Zn2) 2.73 2.31 1.93 1.80 2.07 0.75", "Zn 53 (4 O) 2.73 21.1 23.9 24.4 24.3 0.83", "O 75 (Zn4) 2.85 1.93 1.18 1.12 1.25 0.94", "O 146 (InZn3) 2.90 -3.15 2.93 2.82 2.98 0.57", "O 99 (In2Zn2) 2.99 -3.10 -2.88 -2.77 -3.08 0.32", "O 104 (Zn4) 2.99 1.68 1.53 1.48 1.57 0.53", "Zn 42 (4 O) 3.07 13.9 15.0 15.4 15.3 0.42", "Zn 26 (4 O) 3.15 15.4 16.1 16.4 16.3 0.33", "Zn 40 (4 O) 3.19 25.7 21.7 22.1 22.2 0.79", "O 83 (In2Zn) 3.19 1.86 2.57 2.34 2.73 0.20", "O 137 (In3Zn) 3.20 2.70 2.91 2.72 3.04 0.56", "In 12 (5 O) 3.38 -284 -265 -265 -280 0.68", "O 112 (In2Zn2) 3.38 -3.24 -3.45 -3.23 -3.70 0.88", "Zn 31 (4 O) 3.39 -11.9 -10.2 -10.4 -10.3 0.86", "O 91 (In2Zn2) 3.42 1.78 2.02 1.98 1.98 0.77", "O 128 (Zn4) 3.51 -2.11 -2.54 -2.37 -2.61 0.25", "In 8 (4 O) 3.66 158 -260 -257 -278 0.24", "In 1 (6 O) 3.73 -138 -141 -140 -148 0.79", "Zn 47 (4 O) 3.82 -18.6 -20.2 -20.5 -21.4 0.33", "O 116 (Zn4) 3.82 2.82 2.74 2.60 2.83 0.78"]}, "run_times": ["r²SCAN ground state, with core levels and field gradients, in VASP, 2 runs (156 atoms): 573 to 590 s each on 16 vCPUs (AMD EPYC).", "LAK ground state, with core levels and field gradients, in VASP (156 atoms): 677 s on 16 vCPUs (AMD EPYC).", "HSE06 ground state, with core levels and field gradients, in VASP (156 atoms): 2,674 s on 16 vCPUs (AMD EPYC)."]}